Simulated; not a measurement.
{"formula": "Na10YbSn12", "space_group": "I-43m", "property": "electric field gradients and quadrupole couplings", "method": {"name": "r²SCAN", "program": "dft", "known_error": "In our tests on 74 crystals, 83 quadrupole couplings of various elements lay typically 10% from the measured ones, and within 25% four times in five, though small ones can be far off."}, "notes": ["The gradients are for atoms at rest. Vzz is the tensor's principal value of largest size. A coupling is the size of eQVzz/h, for the isotope's tabulated quadrupole moment Q (Stone, IAEA, INDC(NDS)-0833, 2021). A site's number counts its element's sites in the structure's order.", "Spin–orbit coupling is left out, which can move the gradients at and beside Yb and Sn. In our tests it moved some heavy elements' by next to nothing, and Bi's in Bi₂Se₃ by over half.", "The remaining notes are on the crystal's structure and ground state.", "r²SCAN binds trivalent Yb too weakly, by about 0.6 eV for each Yb atom beyond its usual error, and divalent YbCl₂ by 0.4, in our tests against measurement. It also puts Yb's filled 4f levels too high, which narrows the gap of a compound of divalent Yb or closes it.", "The ground state's band edges weren't searched for again with spin–orbit coupling, so its gap with that may be too wide. The ground state's two gaps alone don't show whether spin–orbit coupling has inverted the bands.", "With spin–orbit coupling a gap in r²SCAN is usually too narrow, unless the bands are inverted, so it needn't be nearer the real one than the gap without."], "values": {"sites": {"Na1": {"Vzz_1e21_V_per_m2": -0.2, "asymmetry": 0.0, "Vzz_axis": "along ⟨111⟩ (towards a neighbouring Yb)", "isotope": "23Na", "quadrupole_coupling_size_MHz": 0.513, "highest_NQR_line_MHz": 0.257}, "Na2": {"Vzz_1e21_V_per_m2": 0.163, "asymmetry": 0.0, "Vzz_axis": "along ⟨100⟩", "isotope": "23Na", "quadrupole_coupling_size_MHz": 0.409, "highest_NQR_line_MHz": 0.205}, "Yb": {"Vzz_1e21_V_per_m2": 0.0}, "Sn": {"Vzz_1e21_V_per_m2": -8.87, "asymmetry": 0.67}}}, "structure": {"cell": {"a": 11.194}, "sites": [["Na", "8c", 0.1941, 0.1941, 0.1941], ["Na", "12d", 0.25, 0.5, 0], ["Yb", "2a", 0, 0, 0], ["Sn", "24g", 0.0907, 0.0907, 0.7219]], "relaxed_in": "r²SCAN", "starting_structure": "a measured one from the Crystallography Open Database"}, "ground_state": {"method": "r²SCAN", "program": "dft", "energy_above_hull_meV_per_atom": 0, "magnetic_order": "none"}, "notes_on_the_results": {"notes": ["The remaining notes are on the crystal's structure and ground state.", "At its size, the gap in r²SCAN is typically 20 to 40% too narrow, by our tests, and can be under half the real one."]}, "run_times": {"this_property": ["r²SCAN single point with electric field gradients (23 atoms, 4×4×4 k-mesh): 52 s on 4 vCPUs (AMD EPYC)."]}}